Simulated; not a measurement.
{"material": "amorphous SiO₂/largely crystalline HfO₂ with an oxide layer of 75% Ba and 25% Dy", "family": "dipole layers between amorphous silica and largely crystalline hafnia", "design": {"dopant": "Ba", "codopant": "Dy", "share": 25}, "added_cations_1e14_per_cm2": {"Ba": 5.44, "Dy": 1.81}, "method": "Learned potentials made this structure. NEP89 quenched the two films, and PET-MAD relaxed them, and then, with every mass set to 25 u, melted the middle of the stack at 5000 K, held it at 3200 K for 4.5 ps, cooled it to 1400 K in 9 ps and then to 100 K, and relaxed it. r²SCAN in our DFT code at 500 eV (PAW, Γ point, dipole correction) then relaxed it for up to 12 steps, towards 0.12 eV/Å. Atoms tagged 0 stayed where the potentials put them, and those tagged 2 moved as one body. The undoped stacks' and crystalline oxides' values were calculated beforehand in our DFT code, with the same PAW files. A threshold shift is the vacuum step of a blank, which is the same stack with a layer of HfO₂, less this stack's. The learned potential is poor for open 4f shells, so it melted Y in place of Dy, and only the DFT relaxation tells the two apart. There Dy is trivalent, with its 4f electrons held in the core, so their levels are left out of the gap.", "check_against_measurements": "This method missed its check: for six elements, differences between mean shifts were 0.32 V off, where 0.25 was allowed and predicting no change gives 0.44. That supports a large change's direction, and not its size. The other quantities are unchecked. No measured shift was compared for Ba. Measured with Dy alone, in other stacks: about −0.25 V from a 1 nm cap, of which an unknown share reached the interface (Van Elshocht et al., Journal of Vacuum Science and Technology B 27, 209, 2009).", "limits": "There is no silicon channel, gate metal or fixed charge, and the layer was put at the interface by hand. The potentials have no explicit long-range electrostatics. PET-MAD's energies favour large dipoles more than r²SCAN's do, so it probably exaggerates differences between layers. The slab's free faces can set its gap. The melt's height is fixed by an assumed volume for each oxide, which the added thickness mostly repeats.", "note": "This is one small glass. Its step scatters from glass to glass by 0.6 to 1.2 V, depending on the layer, so only the mean of many is a prediction. A state's shares are as our DFT code divides it among the atoms, and another division would give other shares.", "caution": "Some of these results are doubtful; see the notes after them.", "zero_of_the_shifts": "The blank only adds HfO₂ to HfO₂, which should shift nothing, yet its vacuum step lies 0.26 ± 0.05 V from that of the stack with no layer, for an unknown cause. So the zero of these shifts is unsure by about that much, and those from the blank were mostly more negative than the measured ones.", "threshold_shift_of_all_cells_V": {"mean": -1.202, "standard_error": 0.08, "cells": 128, "mean_from_the_stack_with_no_layer": -0.937}, "r2SCAN": {"vacuum_step_hafnia_less_silica_eV": -1.333, "slab_gap_eV": 2.77, "highest_filled_state_shares": {"Si": 0.05, "O": 0.95, "Hf": 0.0, "Dy": 0.0, "Ba": 0.0}, "lowest_empty_state_shares": {"Si": 0.0, "O": 0.46, "Hf": 0.54, "Dy": 0.0, "Ba": 0.0}, "threshold_shift_V": -0.085, "largest_force_left_eV_per_angstrom": 0.097, "dopants": {"Ba": {"effective_coordination_number": 5.24, "oxygen_bond_angstrom": 2.705, "share_of_its_oxygens_on_Si": 0.63, "share_of_its_oxygens_on_Hf": 0.37}, "Dy": {"effective_coordination_number": 5.82, "oxygen_bond_angstrom": 2.264, "share_of_its_oxygens_on_Si": 0.5, "share_of_its_oxygens_on_Hf": 0.5}}, "Si_O_Si_bridges": 42, "oxygens_on_one_Si": 12, "O_O_bonds": 0}, "structure_from_the_learned_potentials": {"cell_angstrom": [10.5, 10.5, 30.0], "elements": "Si O O Si Si Si Si O O Si Si O Si O O O O O O Si O O Si O O O O Si O Si O Si O O O O O O Si O O O Si O Si O Si Si O Si O Si Si O O Si O O O O O O O Si O Si O O O O O O O O O Hf Hf Hf O O O Hf O Hf O Hf O Hf Hf Hf O O O Hf O O Hf Hf O O Hf Hf O O O Hf O O Hf O O Hf O O O O O Hf Hf O O Hf O O Hf O O Hf Hf O O O O O O O O O O O Hf O O O Dy Dy O O O O O Ba Ba Ba Ba O O O Ba Ba O", "tags": "00011000001101010111011001100101111101110100111110001101111001001010101012121222221222212211211211212121112211121121212211221222211121121121112211111111111111111", "positions_angstrom": [[0.76, 0.581, 6.089], [4.452, 4.374, 8.255], [8.65, 3.185, 6.978], [2.462, 4.244, 14.563], [9.285, 4.9, 10.726], [4.683, 7.5, 6.789], [5.706, 1.906, 6.182], [0.191, 9.733, 6.796], [2.17, 0.05, 5.437], [8.631, 1.666, 6.389], [5.96, 6.953, 10.697], [4.332, 7.051, 10.543], [9.533, 9.768, 7.939], [3.429, 4.454, 15.898], [4.379, 6.017, 6.176], [7.894, 4.144, 11.165], [1.183, 1.844, 7.015], [2.655, 9.965, 13.674], [1.593, 5.594, 14.317], [8.33, 10.407, 12.489], [5.341, 3.475, 5.917], [5.733, 10.017, 9.429], [3.965, 3.161, 12.103], [3.704, 10.429, 7.692], [3.813, 7.754, 8.145], [6.068, 5.795, 11.823], [9.119, 6.523, 10.808], [9.352, 4.511, 7.582], [2.787, 3.875, 6.278], [3.102, 5.679, 16.946], [4.206, 8.718, 5.798], [6.68, 4.326, 12.244], [10.375, 9.851, 9.398], [1.738, 10.432, 11.228], [9.416, 1.085, 12.508], [6.907, 0.378, 11.745], [7.197, 1.58, 5.639], [6.319, 8.352, 11.413], [3.21, 4.364, 9.325], [5.586, 3.104, 12.014], [8.646, 0.603, 7.632], [3.207, 1.756, 12.417], [1.56, 3.396, 7.226], [2.054, 3.38, 8.771], [3.147, 7.239, 9.464], [3.628, 4.077, 13.399], [9.503, 7.676, 11.921], [3.031, 0.136, 12.276], [2.088, 8.402, 9.659], [7.62, 7.162, 7.937], [9.89, 1.242, 5.396], [4.726, 0.668, 8.722], [5.837, 9.878, 11.036], [1.563, 5.45, 17.522], [8.622, 8.436, 7.934], [0.982, 9.194, 10.467], [6.874, 6.762, 9.363], [3.977, 1.418, 9.88], [3.016, 7.076, 16.12], [9.582, 4.357, 9.178], [0.354, 4.46, 6.947], [0.538, 8.119, 11.581], [4.675, 0.869, 5.462], [4.265, 4.461, 6.631], [7.916, 10.002, 14.004], [3.661, 10.243, 6.067], [2.455, 5.805, 9.283], [8.454, 5.859, 7.353], [9.262, 7.16, 13.396], [5.608, 1.663, 7.799], [3.432, 4.0, 10.846], [6.298, 7.531, 7.05], [2.502, 6.121, 20.084], [6.57, 1.548, 24.602], [6.711, 0.332, 16.911], [5.132, 1.547, 23.076], [4.511, 6.923, 19.659], [10.388, 5.042, 23.072], [6.245, 10.296, 22.789], [9.015, 5.041, 24.54], [3.719, 6.802, 22.596], [10.382, 1.546, 23.073], [0.839, 7.858, 17.996], [5.13, 8.548, 23.081], [3.717, 10.3, 22.593], [7.718, 10.295, 24.174], [8.977, 3.287, 22.588], [0.598, 6.313, 19.244], [7.72, 6.795, 24.174], [7.721, 3.292, 24.172], [6.46, 3.09, 18.452], [0.402, 4.802, 20.958], [3.759, 8.552, 24.554], [8.15, 6.782, 20.475], [1.475, 2.996, 14.649], [8.971, 6.797, 22.589], [0.979, 1.504, 19.247], [7.875, 1.752, 17.87], [1.318, 8.547, 24.601], [4.694, 4.836, 20.839], [2.468, 6.797, 24.178], [6.074, 3.279, 20.373], [6.254, 3.295, 22.78], [10.175, 8.968, 15.844], [9.239, 5.45, 19.13], [2.559, 4.294, 20.925], [1.004, 3.294, 22.781], [6.576, 5.043, 24.601], [10.014, 9.274, 17.835], [8.176, 2.594, 16.178], [10.437, 1.777, 20.96], [2.47, 3.294, 24.175], [8.171, 8.43, 17.595], [7.567, 8.562, 21.075], [0.997, 6.796, 22.788], [8.926, 0.092, 19.057], [0.995, 10.298, 22.787], [6.257, 9.033, 17.66], [2.466, 10.298, 24.178], [9.011, 8.547, 24.544], [4.306, 5.729, 18.02], [9.234, 3.568, 20.361], [3.761, 1.547, 24.55], [3.726, 3.293, 22.592], [4.259, 10.23, 20.246], [6.246, 6.798, 22.79], [1.324, 5.044, 24.601], [10.382, 8.547, 23.074], [5.137, 5.044, 23.077], [4.698, 8.47, 21.063], [7.52, 4.724, 20.811], [6.198, 10.38, 19.476], [8.967, 10.297, 22.587], [2.437, 0.252, 19.748], [4.966, 1.64, 20.967], [6.571, 8.546, 24.604], [7.712, 2.059, 20.565], [0.563, 0.488, 17.56], [1.318, 1.55, 24.602], [2.233, 3.085, 19.517], [7.821, 10.427, 20.668], [9.197, 6.211, 15.9], [3.764, 5.046, 24.546], [9.011, 1.542, 24.547], [8.245, 8.099, 15.178], [0.75, 6.951, 15.865], [4.398, 8.699, 18.605], [8.785, 9.103, 11.617], [4.412, 9.91, 11.829], [9.997, 7.715, 20.258], [7.088, 4.234, 13.774], [9.667, 4.304, 14.157], [6.429, 1.683, 14.577], [7.107, 5.284, 17.081], [0.594, 0.69, 14.809], [10.451, 4.326, 11.625], [6.094, 8.041, 15.916], [6.48, 6.886, 19.239], [0.409, 2.103, 10.578], [4.169, 7.707, 14.037], [9.647, 2.69, 18.642]]}, "structure_after_r2SCAN": {"cell_angstrom": [10.5, 10.5, 30.0], "elements": "Si O O Si Si Si Si O O Si Si O Si O O O O O O Si O O Si O O O O Si O Si O Si O O O O O O Si O O O Si O Si O Si Si O Si O Si Si O O Si O O O O O O O Si O Si O O O O O O O O O Hf Hf Hf O O O Hf O Hf O Hf O Hf Hf Hf O O O Hf O O Hf Hf O O Hf Hf O O O Hf O O Hf O O Hf O O O O O Hf Hf O O Hf O O Hf O O Hf Hf O O O O O O O O O O O Hf O O O Dy Dy O O O O O Ba Ba Ba Ba O O O Ba Ba O", "tags": "00011000001101010111011001100101111101110100111110001101111001001010101012121222221222212211211211212121112211121121212211221222211121121121112211111111111111111", "positions_angstrom": [[0.76, 0.581, 6.089], [4.452, 4.374, 8.255], [8.65, 3.185, 6.978], [2.521, 4.325, 14.568], [9.314, 4.926, 10.721], [4.683, 7.5, 6.789], [5.706, 1.906, 6.182], [0.191, 9.733, 6.796], [2.17, 0.05, 5.437], [8.631, 1.666, 6.389], [5.964, 6.978, 10.701], [4.336, 7.054, 10.543], [9.533, 9.768, 7.939], [3.5, 4.534, 15.895], [4.379, 6.017, 6.176], [7.916, 4.2, 11.178], [1.183, 1.844, 7.015], [2.682, 10.01, 13.66], [1.666, 5.682, 14.313], [8.37, 10.441, 12.427], [5.341, 3.475, 5.917], [5.735, 10.03, 9.424], [3.992, 3.211, 12.11], [3.704, 10.429, 7.692], [3.813, 7.754, 8.145], [6.091, 5.843, 11.85], [9.17, 6.556, 10.752], [9.352, 4.511, 7.582], [2.787, 3.875, 6.278], [3.209, 5.782, 16.924], [4.206, 8.718, 5.798], [6.708, 4.372, 12.254], [10.391, 9.864, 9.39], [1.783, 10.462, 11.208], [9.48, 1.094, 12.422], [6.928, 0.415, 11.725], [7.197, 1.58, 5.639], [6.307, 8.378, 11.419], [3.212, 4.368, 9.321], [5.61, 3.157, 12.004], [8.646, 0.603, 7.632], [3.236, 1.805, 12.419], [1.56, 3.396, 7.226], [2.054, 3.38, 8.771], [3.148, 7.241, 9.464], [3.665, 4.143, 13.391], [9.492, 7.712, 11.877], [3.06, 0.185, 12.261], [2.086, 8.394, 9.681], [7.62, 7.162, 7.937], [9.89, 1.242, 5.396], [4.726, 0.668, 8.722], [5.857, 9.908, 11.029], [1.669, 5.581, 17.514], [8.622, 8.436, 7.934], [0.998, 9.228, 10.469], [6.877, 6.776, 9.37], [3.976, 1.424, 9.872], [3.133, 7.165, 16.083], [9.582, 4.357, 9.178], [0.354, 4.46, 6.947], [0.532, 8.196, 11.617], [4.675, 0.869, 5.462], [4.265, 4.461, 6.631], [7.99, 10.064, 13.957], [3.661, 10.243, 6.067], [2.454, 5.808, 9.273], [8.454, 5.859, 7.353], [9.204, 7.198, 13.346], [5.608, 1.663, 7.799], [3.438, 4.025, 10.845], [6.298, 7.531, 7.05], [2.608, 6.24, 20.072], [6.693, 1.672, 24.562], [6.839, 0.403, 16.884], [5.255, 1.671, 23.036], [4.599, 7.043, 19.641], [10.51, 5.166, 23.032], [6.367, 10.42, 22.749], [9.138, 5.165, 24.5], [3.841, 6.926, 22.557], [10.505, 1.67, 23.033], [0.946, 7.981, 17.969], [5.252, 8.672, 23.042], [3.839, 10.424, 22.554], [7.84, 10.419, 24.134], [9.099, 3.411, 22.549], [0.712, 6.435, 19.226], [7.843, 6.918, 24.134], [7.843, 3.416, 24.132], [6.59, 3.188, 18.417], [0.521, 4.919, 20.924], [3.881, 8.676, 24.514], [8.256, 6.918, 20.452], [1.533, 3.08, 14.67], [9.093, 6.921, 22.55], [1.09, 1.631, 19.194], [7.995, 1.84, 17.833], [1.441, 8.671, 24.561], [4.809, 4.953, 20.803], [2.59, 6.921, 24.139], [6.192, 3.394, 20.332], [6.376, 3.419, 22.741], [10.246, 9.06, 15.819], [9.358, 5.568, 19.108], [2.675, 4.401, 20.896], [1.126, 3.418, 22.741], [6.698, 5.167, 24.562], [10.107, 9.376, 17.806], [8.316, 2.638, 16.136], [10.582, 1.908, 20.92], [2.592, 3.418, 24.135], [8.273, 8.505, 17.593], [7.67, 8.683, 21.077], [1.119, 6.92, 22.748], [9.028, 0.198, 19.04], [1.117, 10.422, 22.748], [6.356, 9.107, 17.646], [2.588, 10.422, 24.138], [9.133, 8.67, 24.505], [4.41, 5.845, 18.002], [9.354, 3.69, 20.332], [3.883, 1.671, 24.51], [3.848, 3.417, 22.553], [4.36, 10.345, 20.209], [6.368, 6.921, 22.751], [1.446, 5.168, 24.561], [10.504, 8.671, 23.034], [5.259, 5.168, 23.038], [4.811, 8.597, 21.028], [7.631, 4.845, 20.769], [6.306, 10.484, 19.445], [9.089, 10.421, 22.547], [2.526, 0.369, 19.731], [5.084, 1.756, 20.927], [6.693, 8.67, 24.564], [7.823, 2.178, 20.55], [0.65, 0.593, 17.522], [1.44, 1.674, 24.563], [2.353, 3.206, 19.486], [7.915, 10.548, 20.646], [9.316, 6.313, 15.896], [3.887, 5.169, 24.506], [9.133, 1.665, 24.507], [8.326, 8.191, 15.158], [0.858, 7.074, 15.851], [4.477, 8.815, 18.582], [8.751, 9.122, 11.542], [4.449, 9.965, 11.842], [10.102, 7.849, 20.222], [7.122, 4.261, 13.782], [9.721, 4.397, 14.176], [6.51, 1.721, 14.566], [7.245, 5.406, 17.095], [0.626, 0.766, 14.755], [10.481, 4.359, 11.624], [6.19, 8.129, 15.903], [6.575, 7.035, 19.213], [0.467, 2.147, 10.566], [4.257, 7.778, 13.977], [9.749, 2.801, 18.618]]}, "notes_on_the_results": {"known_limit": "Where our DFT code holds a lanthanide's 4f shell in the core, it uses pslibrary's PAW files with an added f projector. That projector was set by agreement with VASP, so a repeat in VASP isn't wholly independent. "}, "run_times": ["melt and quench of 2 cells with the learned potential PET-MAD, 64 runs (161 atoms): 2,192 to 5,043 s each on 4 vCPUs (AMD EPYC, Intel Xeon).", "r²SCAN relaxation in our DFT code, 128 runs (161 atoms): 113 to 1,314 s each on 16 vCPUs (AMD EPYC, Intel Xeon).", "HSE06 single point in our DFT code, 4 runs (161 atoms): 537 to 1,134 s each on 16 vCPUs (AMD EPYC, Intel Xeon)."]}